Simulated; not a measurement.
{"fragment": "CH2C(O)O", "formula": "C2H2O2", "face": "Mo(111)", "about": "Part of a network of reactions for the thermal atomic layer deposition of Mo on itself. The slab was cut from the crystal at rev-vdW-DF2's lattice (a = 3.149 Å), and is 9.7 Å thick, with its lowest 50% of atoms held. In rev-vdW-DF2 its surface energy is 8% above that of the lowest face that was tried, (110). In rev-vdW-DF2's tests of this slab with Cl, CO and an adatom, a finer k-mesh than the energies' moved an energy of adsorption by up to 0.03 eV (1.5%), a wider cell (where the site was the same) by 0.010 eV (0.6%), and more held layers by 0.06 eV (3.7%), where the percentages are of those energies' mean size.", "method": "Plane-wave PAW DFT. rev-vdW-DF2 made the structures and vibrations, from starts that learned potentials proposed, and r²SCAN+rVV10, optB88-vdW and RPBE are single points on those structures. optB88-vdW is close kin to rev-vdW-DF2, so their agreement shows little, and RPBE has no dispersion, so it binds large fragments too weakly. A star marks what is adsorbed. Each fragment is alone in its cell on a clean face, where a film that grows is crowded and rough. Energies are electronic, with no zero-point energy unless they say so. The slab is Mo84, with its lowest 42 atoms held, in a cell of 1.20 nm² by 25 Å, with a dipole correction. Its k-mesh is 2×2 shifted for structures and 3×3 shifted for energies, which are extrapolated from a Gaussian smearing of 0.2 eV. Each energy had a search for lower electronic states. rev-vdW-DF2's also tested for a magnet, and the other methods have spin only where it found one. Free molecules and solids were relaxed in rev-vdW-DF2 too, in cells and meshes of their own, and each method has one cutoff for them and the slab. Atoms count as bonded within 1.22 times the sum of their covalent radii plus 0.1 Å, and hollows of different stacking aren't told apart. Wavenumbers are with the slab held still, so by the reduced mass the stretch of a bond to one of its atoms is too low, by up to about half where that atom is much the lighter.", "search": "The learned potential PET-MAD relaxed 112 starts, which were made by docking it at random sites. It then tried 64 changes to the lowest. Another learned potential relaxed 144 more starts. DFT relaxed 4 of the proposed structures.", "known_errors": ["Against 9 binding energies of H, O and small molecules on Ru, Rh and Ir, derived from measurements, the mean absolute error was 0.33 eV (29% of the mean size) in rev-vdW-DF2, 0.49 (43%) in r²SCAN+rVV10, 0.33 (29%) in optB88-vdW and 0.29 (25%) in RPBE. In rev-vdW-DF2, all of them were too strong. RPBE's error is mostly that of NH₃ and two alkanes, which it binds too weakly or not at all. In rev-vdW-DF2, 7 differences between them of over 0.2 eV (0.61 on average) were 25% off, and 100% had the right sign. So rev-vdW-DF2 missed our pass mark (0.2 eV and 25%, with differences under 50% off and 85% right in sign). Trends between faces are barely tested. No measured case had a halogen, a precursor or a large ligand, or was on Mo or a compound.", "A random 75 early fragments were searched again, about three times as hard and from another seed. In rev-vdW-DF2 that found a state over 0.1 eV lower (3% of a mean formation energy) in 6 of them, by at most 0.8 eV. The larger ones among them had had about 50 to 65 starts on PET-MAD, where later ones have 112."], "formation_energy_eV": {"reaction": "2 CH4(g) + 2 H2O(g) → CH2C(O)O* + 5 H2(g)", "rev-vdW-DF2": 0.17, "r²SCAN+rVV10": 0.28, "optB88-vdW": 0.06, "RPBE": 1.43, "range": "1.37 eV, 282% of their mean size (0.22 eV without RPBE)", "signs": "agree"}, "in_rev-vdW-DF2": {"bonded": "C to 2 Mo; C to 1 Mo; O to 1 Mo (×2)", "bonds_to_the_slab_Å": {"C1–Mo(s)": [2.34, 2.4], "C4–Mo(s)": [2.55], "O5–Mo(s)": [2.05], "O6–Mo(s)": [2.04]}, "own_bonds_Å": {"C1–H2": 1.1, "C1–H3": 1.1, "C1–C4": 1.46, "C4–O5": 1.32, "C4–O6": 1.32}, "bader_charge_e": -1.26, "bader_charges_e": {"C1": -0.36, "H2": 0.04, "H3": 0.04, "C4": 1.27, "O5": -1.12, "O6": -1.12}, "work_function_eV": {"clean": 4.27, "with_it": 4.46}, "d_band_centre_of_the_bonded_atoms_when_clean_eV": -0.12, "largest_move_of_a_slab_atom_Å": 0.18, "wavenumbers_cm-1": "124 146 159 280 339 380 478 559 622 669 865 902 1021 1224 1267 1366 2885 2974", "poses_and_their_eV_above_it_on_the_structures_mesh": [["C to 2 Mo; C to 1 Mo; O to 1 Mo (×2)", 0.0], ["C to 1 Mo; O to 1 Mo (×2)", 0.12], ["C to 1 Mo (×2); O to 1 Mo; O to 2 Mo", 0.13], ["C to 1 Mo; O to 1 Mo; O to 2 Mo", 0.27]], "structure_Å": "C1 0.00 0.00 1.57; H2 -0.27 1.00 1.96; H3 -0.62 -0.83 1.96; C4 1.42 -0.27 1.76; O5 2.25 0.74 1.92; O6 1.82 -1.52 1.92; Mo(s) 0.76 -0.14 -0.70; Mo(s) -1.74 0.34 0.05; Mo(s) 2.54 1.70 0.14; Mo(s) 1.73 -2.52 0.14"}, "run_times": ["a search for a fragment's poses with the learned potential PET-MAD (90 atoms): 660 s on 16 vCPUs (Intel Xeon).", "relaxations with a learned potential, and not DFT (90 atoms): 27 s on one shared H100.", "rev-vdW-DF2 relaxation of a slab, 5 runs (84 to 90 atoms): 71 to 132 s each on 16 vCPUs (AMD EPYC, Intel Xeon).", "rev-vdW-DF2 single point on a slab, with a search for lower electronic states, 3 runs (84 to 90 atoms): 55 to 929 s each on 16 vCPUs (AMD EPYC, Intel Xeon).", "r²SCAN+rVV10 single point on a slab, with a search for lower electronic states, 2 runs (84 to 90 atoms): 183 to 507 s each on 16 vCPUs (AMD EPYC, Intel Xeon).", "optB88-vdW single point on a slab, with a search for lower electronic states, 2 runs (84 to 90 atoms): 81 to 273 s each on 16 vCPUs (Intel Xeon).", "RPBE single point on a slab, with a search for lower electronic states, 2 runs (84 to 90 atoms): 51 to 168 s each on 16 vCPUs (AMD EPYC, Intel Xeon).", "rev-vdW-DF2 force constants of an adsorbate by finite differences in the DFT code (90 atoms): 3,039 s on 16 vCPUs (Intel Xeon)."]}